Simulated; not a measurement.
{"formula": "La2CuIn8", "space_group": "P4/mmm", "property": "optical response and colour of a metal", "method": {"name": "r²SCAN", "program": "dft", "known_error": "In our tests on 21 metals, its reflectance near 633 nm missed the measured one by 4 percentage points in the median, but by 19 to 28 in copper, TiN and AuAl₂, and in an earlier test by 38 in VN."}, "notes": ["The spectrum is that of independent particles, without local fields or spin–orbit coupling. The free electrons' damping isn't calculated, but taken as 0.1 eV. The transitions between bands are smeared by 0.1 eV, and their lifetimes, which would smooth peaks and dips, are left out.", "A reflectance is a flat surface's at normal incidence, and the colour is that of its mirror reflection in daylight. They and ε are means over polarisations. The film is free-standing and has that mean ε, and the sunlight is AM1.5G. The sphere is far smaller than the wavelength, and a value for a range is a mean over photon energy.", "r²SCAN misplaces the f levels of La, so the transitions from or to them are unreliable.", "The lowest plasmon is taken as the first energy at which ε₁ rises through zero with an ε₂ under 2, or under 5 if that zero is sharp. The strongest peak of energy loss can lie far higher. Over 8 eV ε₁ often grazes zero, so the plasmon can be many eV wide, and another zero could have counted. Its energy hasn't been tested against measurement."], "values": {"unscreened_plasma_energy_of_free_electrons_eV": 4.72, "least_unscreened_plasma_energy_over_polarisations_eV": 3.84, "polarisation_of_plasmon_and_onset": "across c", "lowest_plasmon_eV": 11.92, "interband_onset_eV": null, "reflectance_percent": {"450 nm": 65, "550 nm": 74, "633 nm": 73, "650 nm": 73}, "permittivity_at_633_nm": {"ε1": -18, "ε2": 24}, "interband_ε2": {"0.5 eV": 107, "0.75 eV": 58, "1 eV": 39, "1.25 eV": 37, "1.5 eV": 36, "2 eV": 23, "3 eV": 9.0, "5 eV": 6.3}, "plasmonic_quality_−ε1/ε2_at_633_nm": 0.74, "colour_CIELAB": {"L*": 88, "a*": -2, "b*": 6, "C*": 6}, "sunlight_absorbed_by_an_opaque_piece_percent": 28, "daylight_through_a_10_nm_film_percent": 20, "width_of_hyperbolic_range_eV": 0.0, "absorption_of_a_small_sphere_in_water_um2_per_um3": {"400 to 700 nm": 15, "700 to 1350 nm": 3.4}, "mean_interband_ε2_from_800_to_2500_nm": 49}, "structure": {"cell": {"a": 4.768, "c": 12.307}, "sites": [["La", "2g", 0, 0, 0.308], ["Cu", "1a", 0, 0, 0], ["In", "2e", 0, 0.5, 0.5], ["In", "2h", 0.5, 0.5, 0.3049], ["In", "4i", 0, 0.5, 0.1195]], "relaxed_in": "r²SCAN", "starting_structure": "a calculated one from the Alexandria database"}, "ground_state": {"method": "r²SCAN", "program": "dft", "energy_above_hull_meV_per_atom": 17, "magnetic_order": "none"}, "notes_on_the_results": {"notes": ["The free electrons' plasma energy is 4.72 eV (5.1 across c and 3.8 along c). The plasmon is given for light polarised across c, where the crystal conducts best. With the transitions between bands, the lowest plasmon lies at 11.92 eV, where that polarisation's ε₁ rises through zero and ε₂, with the free electrons' part, is 0.26.", "For light polarised across c, the ε₂ of the transitions between bands is already over 1 at 0.3 eV, the lowest energy that is looked at, so no onset is given. A clear window, in which it stays under 1 just above the plasmon, is looked for only where the plasmon lies under 5 eV.", "The absorption of a small sphere of it in water has no strong, clear peak between 0.5 and 5 eV, but rises to 82 μm² per μm³ by 5 eV. The sphere's plasmon needs ε₁ near −3.5 and a small ε₂."]}, "run_times": {"this_property": ["r²SCAN single point with independent-particle optics (11 atoms, 256 k-points, 102 empty bands, k·p interpolation between the k-points): 52 min on 4 vCPUs (Intel Xeon Platinum 8375C)."]}}